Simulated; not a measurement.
{"formula": "Ti6AlC4", "space_group": "Cmcm", "property": "relaxed structure and formation energy", "method": {"name": "r²SCAN", "program": "dft", "known_error": "On alloys and other crystals with few anions or none in our tests, it missed measured formation enthalpies by 0.05 eV per atom and volumes by 1.5% on average. Its competing phases and elements may have used any of our builds. Put on one zero, their energies agreed within 0.13 meV per atom in nine of ten, but about one magnetic run in fifty ended in another state."}, "notes": ["A learned potential took the relaxation's first steps, and DFT finished it. No distortion of lower symmetry was looked for, except any that an order of spins or orbitals brings, so the crystal may be unstable against one.", "The hull is built from a list of measured and predicted phases of these elements, in the same method. Most of those were relaxed by a learned potential and then loosely by DFT, which in a few left the potential's cell as it was.", "In our tests the cohesive energies of 22 transition metals missed by 0.4 eV per atom on average, and a compound carries its elements' errors in proportion.", "The states at the Fermi level are averaged over about 0.1 eV.", "A label such as Ti1 counts that element's sites, in the structure's order.", "The formation energy is relative to ω-Ti (lower in r²SCAN than its usual form), fcc Al and graphite.", "Our list of phases has no other structure of this formula, so none was compared."], "structure": {"cell": {"a": 3.117, "b": 10.381, "c": 16.431}, "sites": [["Ti", "4a", 0, 0, 0], ["Ti", "4c", 0, 0.1359, 0.25], ["Ti", "8f", 0, 0.2739, 0.5773], ["Ti", "8f", 0, 0.4653, 0.1458], ["Al", "4c", 0, 0.8397, 0.25], ["C", "8f", 0, 0.0906, 0.1209], ["C", "8f", 0, 0.361, 0.0396]], "relaxed_in": "r²SCAN", "before_relaxation": {"source": "a calculated one from the Alexandria database", "space_group": "Cmcm", "cell": {"a": 3.127, "b": 10.401, "c": 16.477}, "sites": [["Ti", "4a", 0, 0, 0], ["Ti", "4c", 0, 0.1367, 0.25], ["Ti", "8f", 0, 0.2735, 0.5772], ["Ti", "8f", 0, 0.466, 0.1456], ["Al", "4c", 0, 0.8406, 0.25], ["C", "8f", 0, 0.0915, 0.121], ["C", "8f", 0, 0.3611, 0.0395]]}}, "values": {"formation_energy_eV_per_atom": -0.838, "energy_above_hull_meV_per_atom": 54, "cohesive_energy_eV_per_atom": 6.49, "band_gap_eV": 0.0, "states_at_fermi_level_per_eV_per_atom": 0.41, "unenhanced_sommerfeld_coefficient_mJ_per_K2_per_mol_of_atoms": 0.96, "density_g_per_cm3": 4.53, "volume_Å3_per_atom": 12.08, "magnetic_order": "none", "list_of_orders": [{"order": "spins opposed in all of the Ti2–Ti2 pairs at 3.12 Å and none at 8.69 Å (0.2 μB on Ti)", "energy_meV_per_magnetic_atom": -2.4}, {"order": "spins opposed in all of the Ti2–Ti2 pairs at 3.12 Å and half at 8.69 Å (0.2 μB on Ti)", "energy_meV_per_magnetic_atom": -2.3}, {"order": "no moments", "energy_meV_per_magnetic_atom": 0}], "dimensions_of_bonding": 3, "is_polar": false, "nearest_neighbours_Å": {"Ti–C": 2.05, "Ti–Al": 2.63}, "neighbours": {"Ti1": "6 C (2 at 2.20 and 4 at 2.22 Å) and 12 Ti at 2.88 to 3.12 Å [TiC₆ octahedron]", "Ti2": "2 C at 2.17 Å (155° apart), 3 Al (2 at 2.63 and 1 at 3.07 Å) and 10 Ti (4 at 2.92, 2 at 3.12 and 4 at 3.37 Å)", "Ti3": "5 C (1 at 2.12, 2 at 2.19 and 2 at 2.22 Å), 12 Ti at 2.93 to 3.37 Å and 1 Al at 3.07 Å", "Ti4": "3 C (1 at 2.05 and 2 at 2.07 Å), 2 Al at 2.66 Å and 9 Ti at 2.88 to 3.14 Å", "Al": "9 Ti (2 at 2.63, 4 at 2.66 and 3 at 3.07 Å)", "C1 and C2": "6 Ti at 2.05 to 2.22 Å"}, "shortest_distances_of_other_pairs_Å": {"Al–Al": 3.12}, "lowest_mixture_of_other_formulas": [{"formula": "Ti3AlC2", "space_group": "P6_3/mmc", "share_of_atoms": 0.545, "formation_energy_eV_per_atom": -0.883, "structure_is_from": "the Materials Project"}, {"formula": "Ti3C2", "space_group": "Fddd", "share_of_atoms": 0.455, "formation_energy_eV_per_atom": -0.903, "structure_is_from": "Alexandria"}], "energy_above_that_mixture_meV_per_atom": 54}, "notes_on_the_results": {"notes": ["Through its 2 to 6 C, each Ti shares edges with 0 to 12 Ti, and corners with 6 to 10 Ti (Ti–C–Ti 87 to 179°). That count leaves out Al.", "No state is clearly lower than this one, of those found from 12 collinear starts. The list's distances and energies, per magnetic atom, are from rougher runs with fewer k-points, on the structure relaxed from parallel spins. With the two compared states relaxed and with the full k-points, the lowest of them lies 0.5 meV per magnetic atom below this state, which is too little to count. The atoms that count as magnetic here are 1/6 of the Ti."]}, "run_times": {"relaxation_and_ground_state": ["The learned potential PET-MAD, first guess at the structure, which DFT may not use (22 atoms): 22 s on 4 vCPUs (AMD EPYC).", "r²SCAN single point, 2 runs (22 atoms): 22 s (160 k-points, light settings) and 34 s (40 k-points, spin-polarised) on 4 vCPUs (AMD EPYC).", "r²SCAN single point, 16 runs: from 11 s (22 atoms, 192 k-points, light settings) to 6.2 min (88 atoms, 48 k-points, spin-polarised, light settings) on 16 vCPUs (AMD EPYC), summing to 17 min.", "r²SCAN relaxation (22 atoms, 160 k-points, 5 steps): 17 s on 16 vCPUs (AMD EPYC).", "r²SCAN single point with band energies (22 atoms, 216 k-points, bands at 170 k-points): 33 s on 16 vCPUs (AMD EPYC).", "Together these used 4.9 vCPU-hours."]}}